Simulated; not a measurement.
{"formula": "C8H16N2O6", "space_group": "P2_1/c", "property": "refractive index and optical absorption", "method": {"name": "r²SCAN+rVV10 by independent particles, moved to HSE06's gap, without excitons, local fields, phonons or spin–orbit coupling", "program": "dft", "known_error": "In our tests on three crystals of molecules or rare-gas atoms the refractive index was 6 to 9% too high, partly because their relaxed cells are denser than the measured ones."}, "notes": ["Local fields, which are strong in a molecule or a molecular ion, would lower the index most along its bonds, and can halve the birefringence, though they hardly changed a carbonate's.", "The onsets rest on HSE06's gap, which is too narrow in such crystals, and leave out excitons, which lower a real edge and so take back much of that error, or reverse it. In our two tests, that gap lay 0.3 and 0.4 eV above the measured edge of absorption.", "Coordinates of k are in the reciprocal axes of the conventional cell.", "The remaining notes are on the crystal's structure and ground state.", "In a crystal of molecules, the gap in r²SCAN+rVV10 was typically 35 to 45% narrower than by G₀W₀ in our tests."], "structure": {"cell": {"a": 8.348, "b": 6.838, "c": 10.073, "beta": 119.94}, "sites": [["C", "4e", 0.0099, 0.1098, 0.0751], ["C", "4e", 0.1427, 0.5103, 0.5559], ["C", "4e", 0.3314, 0.0553, 0.4969], ["C", "4e", 0.4516, 0.2052, 0.4782], ["H", "4e", 0.1234, 0.6691, 0.2518], ["H", "4e", 0.1308, 0.0323, 0.6907], ["H", "4e", 0.2254, -0.003, 0.3871], ["H", "4e", 0.2628, 0.1199, 0.554], ["H", "4e", 0.3668, 0.1774, 0.9026], ["H", "4e", 0.3639, 0.7188, 0.1009], ["H", "4e", 0.4466, 0.7304, 0.4126], ["H", "4e", 0.4604, 0.0645, 0.2973], ["O", "4e", 0.0211, 0.2402, 0.1665], ["O", "4e", 0.1902, 0.596, 0.2115], ["O", "4e", 0.3155, 0.5256, 0.6229], ["N", "4e", 0.4456, 0.6121, 0.0909]], "relaxed_in": "r²SCAN+rVV10", "starting_structure": "a measured one from the Crystallography Open Database"}, "values": {"refractive_index_at_long_wavelengths": 1.69, "electronic_permittivity": 2.87, "refractive_index_at_589_nm": 1.73, "refractive_index_at_589_nm_by_polarisation": {"along c": 1.68, "along b": 1.7, "perpendicular to the bc plane": 1.81}, "birefringence_at_long_wavelengths": 0.118, "birefringence_at_589_nm": 0.135, "abbe_number": 25, "onset_of_direct_absorption_at_1_per_μm_eV": 4.59, "onset_above_band_gap_eV": 0.02, "onset_of_direct_absorption_at_10_per_μm_eV": 4.94, "direct_absorption_at_589_nm_per_μm": 0, "efficiency_of_an_ideal_solar_cell_0.5_μm_thick_by_direct_absorption_percent": 0.0}, "ground_state": {"method": "r²SCAN+rVV10", "program": "dft", "energy_above_hull_meV_per_atom": 173, "magnetic_order": "none"}, "notes_on_the_results": {"notes": ["Every transition is moved up by 1.12 eV, which makes the least direct gap 4.57 eV, as in HSE06. That is also its band gap.", "The transition across r²SCAN+rVV10's least direct gap, at a point near k = (0.33, 0, −0.63), is forbidden or nearly so: its Kane energy 2|p|²/m is under 0.01 eV. The first transition at that point whose mean Kane energy is 1 eV or more lies 0.43 eV higher.", "The polarisations' onsets lie close together: their spread, from where one reaches 1 per μm to where all do, is 0.04 eV.", "Up to 12 eV, the mean ε₂, smoothed by 0.1 eV, has peaks of 10 at 5.1 eV, 0.29 at 6.8 eV, 3.4 at 8.1 eV and 0.75 at 8.9 eV."]}, "run_times": {"this_property": ["HSE06 single point with band energies (64 atoms, 18 k-points, bands at 7 k-points): 27 s on 16 vCPUs (Intel Xeon).", "r²SCAN+rVV10 single point with independent-particle optics (64 atoms, 36 k-points, 18-point k-mesh for the optics, 229 bands, k·p interpolation between the k-points): 33 s on 16 vCPUs (Intel Xeon).", "r²SCAN+rVV10 single point with independent-particle optics (64 atoms, 36 k-points, 1 k-point for the optics, 84 empty bands): 17 s on 16 vCPUs (Intel Xeon).", "Together these used 21 vCPU-minutes."]}}